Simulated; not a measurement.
{"formula": "SrYPd2", "space_group": "P4/mmm", "property": "optical response and colour of a metal", "method": {"name": "r²SCAN", "program": "dft", "known_error": "In our tests on 21 metals, its reflectance near 633 nm missed the measured one by 4 percentage points in the median, but by 19 to 28 in copper, TiN and AuAl₂, and in an earlier test by 38 in VN."}, "notes": ["The spectrum is that of independent particles, without local fields or spin–orbit coupling. The free electrons' damping isn't calculated, but taken as 0.1 eV. The transitions between bands are smeared by 0.1 eV, and their lifetimes, which would smooth peaks and dips, are left out.", "A reflectance is a flat surface's at normal incidence, and the colour is that of its mirror reflection in daylight. They and ε are means over polarisations. The film is free-standing and has that mean ε, and the sunlight is AM1.5G. The sphere is far smaller than the wavelength, and a value for a range is a mean over photon energy.", "The lowest plasmon is taken as the first energy at which ε₁ rises through zero with an ε₂ under 2, or under 5 if that zero is sharp. The strongest peak of energy loss can lie far higher. Over 8 eV ε₁ often grazes zero, so the plasmon can be many eV wide, and another zero could have counted. Its energy hasn't been tested against measurement."], "values": {"unscreened_plasma_energy_of_free_electrons_eV": 5.0, "least_unscreened_plasma_energy_over_polarisations_eV": 4.83, "polarisation_of_plasmon_and_onset": "none, as they are those of the mean ε", "lowest_plasmon_eV": 10.48, "interband_onset_eV": null, "reflectance_percent": {"450 nm": 40, "550 nm": 57, "633 nm": 59, "650 nm": 59}, "permittivity_at_633_nm": {"ε1": -6.3, "ε2": 13}, "interband_ε2": {"0.5 eV": 20, "0.75 eV": 13, "1 eV": 20, "1.25 eV": 22, "1.5 eV": 19, "2 eV": 12, "3 eV": 6.0, "5 eV": 6.2}, "plasmonic_quality_−ε1/ε2_at_633_nm": 0.48, "colour_CIELAB": {"L*": 80, "a*": -2, "b*": 15, "C*": 15}, "sunlight_absorbed_by_an_opaque_piece_percent": 42, "daylight_through_a_10_nm_film_percent": 40, "width_of_hyperbolic_range_eV": 0.0, "absorption_of_a_small_sphere_in_water_um2_per_um3": {"400 to 700 nm": 31, "700 to 1350 nm": 7.0}, "mean_interband_ε2_from_800_to_2500_nm": 19}, "structure": {"cell": {"a": 3.582, "c": 7.335}, "sites": [["Sr", "1a", 0, 0, 0], ["Y", "1b", 0, 0, 0.5], ["Pd", "2h", 0.5, 0.5, 0.2914]], "relaxed_in": "r²SCAN", "starting_structure": "a calculated one from the Alexandria database"}, "ground_state": {"method": "r²SCAN", "program": "dft", "energy_above_hull_meV_per_atom": 19, "magnetic_order": "none"}, "notes_on_the_results": {"notes": ["The free electrons' plasma energy is 5.00 eV (5.1 across c and 4.8 along c). The mean ε₁ first rises through zero at 3.25 eV, but with an ε₂ of 5.9 that is too damped to count as a plasmon. The lowest zero that is sharp, or has little loss, is the plasmon at 10.48 eV.", "Up to 8 eV, the mean ε₂ of the transitions between bands has local peaks of 22 at 1.2 eV and 7.5 at 5.2 eV. It is already over 1 at 0.3 eV, the lowest energy that is looked at, so no onset is given. A clear window, in which it stays under 1 just above the plasmon, is looked for only where the plasmon lies under 5 eV.", "At 633 nm, depending on the polarisation, it reflects 60% across c and 56% along c, a contrast of 4 points.", "The absorption of a small sphere of it in water has no strong, clear peak between 0.5 and 5 eV. The sphere's plasmon needs ε₁ near −3.5 and a small ε₂.", "From 5.37 eV to 5.72 eV, ε₁ is negative for one polarisation and positive for another, and that is the widest of several such stretches. But to count as hyperbolic it has to be larger in size than ε₂ in both, and no such range is 0.05 eV wide. Within that stretch it comes nearest at 5.44 eV, where ε is 0.39 + 6.6i across c and −0.50 + 7.5i along c."]}, "run_times": {"this_property": ["r²SCAN single point with independent-particle optics (4 atoms, 576 k-points, 77 bands, k·p interpolation between the k-points): 45 s on 4 vCPUs (AMD EPYC)."]}}